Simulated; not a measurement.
{"formula": "Ca2V2O7(O2)", "space_group": "C2/c", "property": "pair of antisites", "of": {"defect": "Ca and V on each other's sites", "charge": 0}, "method": {"name": "r²SCAN supercell, relaxed in a fixed cell", "program": "dft", "known_error": "It wasn't checked against measurement; in our tests larger cells changed it by up to 0.52 eV, and may change it by more where the two atoms aren't neighbours or leave their sites."}, "notes": ["Only the neutral defect was calculated, though in a crystal with a gap a charged one may cost less.", "The remaining notes are on the crystal's structure and ground state.", "Where the moments lie on non-metals, the gap in r²SCAN can be far narrower than a hybrid functional's.", "r²SCAN can choose the wrong magnetic order, or give one to a crystal that really has none."], "caution": "The crystal's structure or ground state is in some doubt; see the notes after the results.", "values": {"energy_to_exchange_two_nearby_atoms_eV": null}, "structure": {"cell": {"a": 15.507, "b": 6.539, "c": 8.465, "beta": 114.43}, "sites": [["Ca", "8f", 0.2262, 0.0899, 0.298], ["V", "8f", 0.1206, 0.3845, 0.8524], ["O", "4e", 0, 0.5373, 0.25], ["O", "8f", 0.0368, 0.0988, 0.314], ["O", "8f", 0.1459, 0.2813, 0.0459], ["O", "8f", 0.1484, 0.2214, 0.7256], ["O", "8f", 0.2002, 0.4194, 0.3922]], "relaxed_in": "r²SCAN", "starting_structure": "a calculated one from the Alexandria database"}, "ground_state": {"method": "r²SCAN", "program": "dft", "energy_above_hull_meV_per_atom": 33, "magnetic_order": "antiferromagnetic", "kind_of_order_is_decided_in_this_method": false}, "notes_on_the_results": {"notes": ["Its energy isn't settled. Of the 52 atoms over 5.0 Å away, it moves 1 by more than the 0.5 Å that is allowed. The largest such move is O's 0.61 Å, so the supercell may be too small for it, or the crystal unstable. In a supercell of 104 atoms that repeats every 10.7 Å, the calculation gave 4.47 eV for the exchange of Ca–V (3.22 Å). A lone swap's energy in this crystal may be very different, so nothing here counts as a value. A learned potential (PET-OMat) finds the crystal itself ready to distort, which may be its own error, so DFT started from the undistorted crystal. Other minima weren't looked for, and one may be lower.", "The remaining notes are on the crystal's structure and ground state.", "The magnetic order is undecided, since the lowest states are too close to rank with confidence.", "The gap depends on the order: in r²SCAN and on the same k-points, another state, with a net moment of 2.0 μB per formula unit, has a gap that is 0.05 eV narrower."]}, "run_times": {"this_property": ["The learned potential PET-OMat, relaxations of a supercell with an antisite pair (104 atoms, 2 defect positions): 2.2 min on 16 vCPUs (Intel Xeon).", "r²SCAN relaxation in a fixed cell, 3 runs (104 atoms, 4 k-points, spin-polarised): from 92 s (10 steps) to 7.9 min (24 steps) on 16 vCPUs, summing to 17 min.", "r²SCAN single point, 6 runs (spin-polarised): from 20 s (26 atoms, 48 k-points) to 2.3 min (104 atoms, 12 k-points) on 16 vCPUs (Intel Xeon), summing to 7.1 min.", "r²SCAN single point (26 atoms, 16 k-points, spin-polarised): 46 s on 4 vCPUs (Intel Xeon).", "Together these used 7.1 vCPU-hours.", "Its runs, timed or not, include those on the perfect crystal."]}}